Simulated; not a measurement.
{"formula": "Rb2Ni3Te4", "space_group": "Fmmm", "property": "Bader charges", "method": {"name": "r²SCAN+rVV10, with Bader's analysis of the density", "program": "our DFT code", "known_error": "In our tests on over 100 crystals, our DFT code's and VASP's mean charges of an element differed by 0.01 e in the median, and by about 0.3 e at most, in perchlorates, where our DFT code's match a calculation with all the electrons."}, "notes": ["A Bader charge is not an oxidation state: in a salt it's usually smaller, and in an alloy it also counts how the atoms share the space.", "Our own script averages the atoms' charges, and gives any maximum of the density on a bond between two like atoms of a non-metal or metalloid to those atoms.", "The values leave out spin–orbit coupling.", "The remaining notes are on the crystal's structure and ground state.", "Without spin–orbit coupling, a narrow gap in r²SCAN+rVV10 of a compound of Sb, Te, Hg or Tl can be too wide as well as too narrow."], "structure": {"cell": {"a": 6.482, "b": 11.326, "c": 13.947}, "sites": [["Rb", "8i", 0, 0, 0.3575], ["Ni", "4a", 0, 0, 0], ["Ni", "8e", 0.25, 0.25, 0], ["Te", "16m", 0, 0.1655, 0.1178]], "relaxed_in": "r²SCAN+rVV10", "starting_structure": "a calculated one from the Alexandria database"}, "values": {"mean_charges_e": {"Rb": 0.78, "Ni": 0.04, "Te": -0.42}, "mean_basin_volumes_Å3": {"Rb": 28.5, "Ni": 16.8, "Te": 37.2}}, "ground_state": {"method": "r²SCAN+rVV10", "program": "our DFT code", "energy_above_hull_meV_per_atom": 33, "magnetic_order": "none"}, "run_times": {"this_property": ["Our DFT code, r²SCAN+rVV10 single point with Bader charges (9 atoms, 192 k-points): 68 s on 4 vCPUs (Intel Xeon)."]}}